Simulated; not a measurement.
{"formula": "RbC8", "space_group": "Fddd", "property": "sound speeds, the Debye temperature, and rough estimates of the thermal conductivity", "method": {"name": "Christoffel's equation for sound, starting from the crystal as relaxed in AM05", "program": "VASP 6.6.1", "run_in": "AM05", "by_quantity": ["Debye temperature, longitudinal speed of sound, transverse speed of sound: AM05, from the elastic constants"], "in_general": "The elastic constants, from strained cells in the ground state's own method, give the speeds and the Debye temperature. Cahill's model gives the conductivity of a glass, and Slack's formula a rough one for the crystal, with no scattering calculated and the anharmonicity guessed from Poisson's ratio. In our test on 51 measured crystals, with r²SCAN's elastic constants, Slack's was typically off by a factor of 2.6, either way. The ground state's own program gives the stresses. Our own scripts fit the elastic constants to them, and apply the published formulas."}, "structure": {"origin_choice": 2, "cell": {"a": 4.962, "b": 8.595, "c": 22.424}, "sites": [["Rb", "8a", 0.125, 0.125, 0.125], ["C", "32h", 0.125, 0.2917, 0], ["C", "32h", 0.125, 0.2917, 0.5009]], "relaxed_in": "AM05", "starting_structure": "a calculated one from the Alexandria database"}, "values": {"longitudinal_sound_speed_of_a_polycrystal_in_km/s": 8.8, "shear_sound_speed_of_a_polycrystal_in_km/s": 5.27, "Debye_mean_of_the_sound_speeds_in_km/s": 2.77, "highest_sound_speed_in_any_direction_in_km/s": 15.48, "lowest_sound_speed_in_any_direction_in_km/s": 1.29, "acoustic_impedance_of_a_polycrystal_in_MRayl": 22.2, "Debye_temperature_from_the_elastic_constants_in_K": 349, "least_lattice_thermal_conductivity_at_300_K_by_Cahill's_model_in_W/(m_K)": 1.4, "lattice_thermal_conductivity_at_300_K_by_Slack's_formula_in_W/(m_K)": null}, "notes_on_the_results": {"notes": ["Sound, from the elastic constants by VASP's AM05: in a polycrystal 8.80 km/s lengthwise and 5.27 in shear, from a bulk modulus of 102 GPa, a shear modulus of 70.1 GPa and a density of 2.52 g/cm³. Its acoustic impedance is 22.2 MRayl.", "The three waves' speeds in km/s are 15.48, 10.08 and 1.29 along a; 15.48, 10.08 and 1.40 along b; 4.25, 1.40 and 1.29 along c. Over all directions they range from 1.29 to 15.48.", "Debye temperature: 349 K, from a mean speed of 2.77 km/s, which is over the single crystal's directions and weights the slowest waves most.", "Cahill's model gives 1.40 W/(m K) at 300 K for the conductivity that its lattice would have as a glass, which is roughly the least that it could have.", "In AM05 it is a metal, whose electrons carry and scatter heat, so Slack's estimate is left out."]}, "run_times": {"this_calculation": ["The learned potential PET-OMat, finite-difference Hessian to precondition DFT's relaxation, 6 runs (18 atoms): 11 to 16 s each on 4 vCPUs (AMD EPYC), summing to 81 s.", "VASP, AM05 relaxation in a fixed cell for the elastic constants, 6 runs (18 atoms, 12×12×12 k-mesh): from 39 min (7 steps) to 76 min (4 steps) on 32 vCPUs, summing to 5.1 h.", "Together these used 163 vCPU-hours."]}}